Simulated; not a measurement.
{"material": "amorphous Si₅₉Sr₂₄B₁₇ oxynitride with 54% N", "nominal_atomic_percent": {"B": 7.33, "N": 30.71, "O": 26.16, "Si": 25.44, "Sr": 10.35}, "how_its_cells_were_made": "The learned potential PET-MAD-S 1.6 cooled 6 melts of about 102 atoms (starting temperature 3800 to 4400 K) at 100 to 120 K/ps, with its pressure corrected to DFT's, to 45% of their starting temperature, and then to 300 K in a few ps. VASP, in r²SCAN+rVV10 without spin, then relaxed each glass's atoms and volume at 0 K. Springs kept the hot anions from pairing. So fast a quench leaves more disorder than a real glass has, and the composition may really crystallise or unmix.", "caution": "Some of these results are doubtful; see the notes after them.", "cell": "Number 5 of 6. One cell's values scatter about the glass's.", "atoms_in_the_cell": {"B": 7, "N": 31, "O": 26, "Si": 26, "Sr": 10}, "structure": {"method": "A learned potential's quench, last relaxed in r²SCAN+rVV10 by our DFT code.", "cubic_cell_side_angstrom": 10.892, "positions_angstrom": {"B": [[2.24, 9.2, 4.77], [9.67, 1.44, 2.51], [6.22, 5.78, 6.72], [3.84, 1.6, 8.42], [5.43, 3.84, 3.97], [10.21, 1.55, 7.83], [3.36, 5.56, 0.43]], "N": [[7.99, 8.86, 4.45], [3.6, 1.39, 3.38], [8.51, 8.72, 1.66], [6.01, 8.0, 2.74], [6.21, 2.96, 0.2], [4.39, 0.21, 8.28], [5.51, 6.4, 7.78], [9.77, 2.02, 9.13], [6.87, 6.56, 5.65], [3.07, 10.22, 10.48], [8.48, 6.39, 3.21], [0.62, 4.13, 5.35], [1.14, 8.72, 1.02], [4.27, 4.95, 10.55], [1.78, 10.36, 4.3], [10.5, 6.43, 0.93], [3.34, 8.44, 8.11], [9.39, 4.41, 10.36], [0.31, 10.84, 10.3], [5.45, 2.65, 4.83], [6.02, 9.13, 6.76], [2.45, 6.13, 1.22], [10.17, 2.07, 3.79], [10.06, 2.29, 6.6], [10.08, 1.93, 1.24], [6.17, 10.86, 3.79], [8.67, 0.33, 2.69], [4.31, 4.24, 3.24], [6.48, 1.38, 7.13], [3.86, 9.59, 2.63], [0.37, 8.58, 8.13]], "O": [[7.94, 2.7, 5.21], [8.5, 0.2, 10.89], [6.35, 10.26, 1.21], [1.59, 6.94, 9.83], [1.69, 3.21, 3.03], [1.0, 3.71, 9.28], [3.36, 2.88, 1.1], [2.47, 8.03, 5.16], [7.69, 6.05, 0.33], [0.08, 0.39, 7.63], [3.2, 2.24, 7.45], [8.72, 0.23, 5.35], [10.39, 4.57, 2.8], [1.68, 0.27, 1.75], [8.73, 7.95, 6.9], [6.41, 4.31, 6.78], [9.93, 4.61, 7.77], [9.03, 4.97, 5.44], [9.21, 7.03, 9.35], [9.2, 9.72, 8.79], [0.24, 7.1, 3.47], [4.39, 0.28, 5.66], [6.67, 4.57, 3.87], [4.12, 2.34, 9.58], [1.8, 6.36, 7.35], [5.37, 8.89, 9.3]], "Si": [[7.83, 10.55, 4.1], [9.23, 1.75, 5.22], [6.56, 2.71, 6.12], [9.93, 1.08, 10.67], [7.77, 5.56, 4.56], [7.7, 7.94, 2.92], [9.23, 6.05, 10.7], [5.45, 0.03, 6.91], [10.13, 6.22, 2.61], [3.84, 9.74, 9.17], [10.12, 4.01, 6.28], [5.06, 8.04, 7.84], [10.29, 3.73, 9.15], [0.29, 3.54, 3.82], [8.03, 10.27, 1.34], [10.82, 10.13, 8.8], [1.21, 7.17, 0.53], [1.65, 10.17, 0.39], [4.6, 3.25, 0.03], [3.32, 2.98, 2.75], [2.78, 10.82, 2.92], [4.97, 1.09, 4.36], [7.34, 8.23, 5.95], [9.52, 8.2, 8.31], [1.84, 7.6, 8.34], [5.5, 9.65, 2.63]], "Sr": [[0.2, 6.86, 5.77], [1.8, 1.47, 5.81], [6.94, 4.56, 9.3], [3.0, 4.54, 8.22], [0.92, 3.83, 0.75], [6.35, 0.81, 9.88], [7.93, 3.75, 1.66], [3.74, 6.9, 3.36], [5.91, 7.53, 0.29], [10.72, 9.44, 2.86]]}}, "density": {"method": "The volume that VASP's r²SCAN+rVV10 gave after the learned potential's quench.", "known_error": "It was 4% from the measured density (root mean square) in 45 oxide glasses and dense films.", "g_per_cm3": 3.25}, "thermal_conductivity": {"method": "Calculated by the harmonic theory of Allen and Feldman, in r²SCAN+rVV10 without spin, by our plane-wave PAW DFT code. That relaxed the cell's atoms again at its volume, to 0.003 eV/Å, and found its force constants by perturbation theory, at 500 eV and Γ. They were interpolated to 4×4×4 wavevectors, with the long-ranged forces of the Born charges. A mode's diffusivity sums its couplings to the others by the heat flux, and we gave that sum's delta function a Gaussian's standard deviation of 1.6 meV, which is four spacings of the lower half of the modes. The modes have Bose–Einstein statistics, and the structure is frozen at every temperature. Anharmonicity, the long free paths of sound waves, any electrons' heat and a film's interfaces are left out.", "known_error": "It usually reads low, and it failed its check on films. For about 55 bulk oxide glasses at room temperature, it gave a median 0.8 of the measured value, and 0.65 to 1.1 for eight in ten. About a quarter of those were measured as diffusivities, which we multiplied by our own heat capacities. For 19 oxide and nitride films the median was 0.8 too, but that range was 0.5 to 1.6, and it predicted the changes between one laboratory's films no better than assuming none. In–Zn and In–Ga–Zn oxides read 0.45 to 0.75, and no oxide of Hf or Zr could be checked. Other temperatures are nearly unchecked, and the cold values can be much lower still, as Si₃N₄'s was at 100 K.", "at_300_k_w_per_m_k": 0.812, "along_x_y_and_z_at_300_k_w_per_m_k": [0.744, 0.866, 0.826], "by_temperature_w_per_m_k": {"100 K": 0.36, "150 K": 0.526, "200 K": 0.649, "250 K": 0.742, "300 K": 0.812, "400 K": 0.909, "500 K": 0.968, "600 K": 1.01}}, "dielectric_response": {"method": "Perturbation theory in r²SCAN+rVV10 by our DFT code, on a shifted 2×2×2 mesh, with the ions' part from the harmonic modes at Γ. One soft mode can dominate that part in a cell.", "known_error": "These weren't themselves checked against measurements. In 356 oxide cells both constants were a median 2% above those of a method in VASP, whose static constant erred by about 25% against measured oxides. That one was 1.6 to 1.8 times too high for five of nine films with much La or Zr, and only 0.4 to 0.6 of the four highest measured constants, those of Nb₂O₅, SrTa₂O₆, LaLuO₃ and a bismuth borate.", "electronic_dielectric_constant": 3.31, "static_dielectric_constant": 8.8, "mean_born_charges_e": {"B": 1.96, "N": -2.25, "O": -1.95, "Si": 3.16, "Sr": 2.48}}, "notes_on_the_results": {"caution": ["In this cell, as last relaxed in r²SCAN+rVV10 by our DFT code, boron has only two neighbours within 2 Å at 2 of 7 sites. The learned potential's fast quench often leaves such atoms, which a real glass needn't have. In r²SCAN+rVV10, cells with them typically have a harmonic mode at 1,800 to 2,100 cm⁻¹, which cells without them lack."]}, "run_times": ["r²SCAN+rVV10 relaxation, perturbation theory with a field and Allen–Feldman sums in our DFT code (100 atoms): 368 s on 16 vCPUs (AMD EPYC)."]}